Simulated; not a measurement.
{"material": "amorphous Sb₁₉Si₁₈Te₃₈.₄Se₂₄.₆", "family": "chalcogenide glasses", "design": {"Ge": 0, "As": 0, "Sb": 19, "Si": 18, "Ga": 0, "chalcogens": {"Te": 61, "Se": 39}}, "nominal_atomic_percent": {"Sb": 19, "Si": 18, "Te": 38.43, "Se": 24.57}, "method": "One small cell of this glass, which a learned potential quenched from the melt. r²SCAN-D3 in the DFT code relaxed the atoms without spin, in a cell whose volume the potential had set, and HSE06 was run on the result. A gap lies between a cell's highest filled and lowest empty levels at Γ. The gap without tail states leaves about four orbitals per hundred atoms out of each band. The formation energy is from the elements' crystals, with no correction. The quench is many orders of magnitude faster than any real melt's, and the glass has no hydrogen or pores, so a deposited film may be denser or lighter. This composition may crystallise or unmix when it is really melted. In tests r²SCAN-D3 lowered the potential's resting cells by 20 to 75 meV/atom, so the potential's structures are approximate. No glass with Sb and without Ge was compared with measurements. In such selenides this potential has given Sb four Se at 2.72 Å, where measured Ge–Ga–Sb–Se glasses have three at 2.58 Å, so this network may be its artefact.", "check_against_measurements": "None of these values has been checked against measurements.", "atoms_in_the_cell": {"Sb": 16, "Se": 20, "Si": 15, "Te": 31}, "shows_crystalline_order": false, "formation_energy_ev_per_atom": -0.122, "r2scan_gap_ev": 0.529, "r2scan_gap_without_tail_states_ev": 1.573, "hse06_gap_ev": 0.848, "hse06_gap_without_tail_states_ev": 1.969, "relaxation": {"converged": true, "steps": 35, "energy_change_ev": -1.392, "largest_force_left_ev_per_angstrom": 0.053}, "structure_from_the_learned_potential": {"cubic_cell_side_angstrom": 14.218, "positions_angstrom": {"Sb": [[11.124, 1.883, 2.358], [14.148, 8.542, 5.249], [7.38, 10.488, 12.616], [7.803, 8.344, 10.657], [5.45, 3.643, 1.713], [1.902, 7.936, 8.994], [4.244, 10.464, 6.544], [10.803, 10.367, 9.99], [10.18, 11.293, 1.512], [6.029, 12.101, 3.126], [7.889, 13.882, 9.819], [3.929, 13.36, 12.462], [0.751, 8.216, 13.151], [6.305, 9.1, 2.349], [12.523, 6.743, 8.502], [1.457, 12.069, 11.524]], "Se": [[3.782, 6.499, 4.058], [12.617, 8.478, 0.127], [5.465, 0.706, 3.655], [0.101, 5.663, 12.911], [12.1, 3.963, 10.949], [2.243, 13.366, 5.009], [0.074, 2.048, 7.736], [6.146, 6.086, 1.025], [3.076, 0.238, 9.04], [13.808, 8.278, 10.202], [10.561, 5.44, 14.015], [3.186, 4.099, 0.557], [3.733, 3.885, 8.741], [6.038, 4.383, 5.68], [10.895, 0.877, 9.444], [12.525, 2.8, 4.398], [3.386, 9.872, 4.11], [10.326, 8.089, 11.124], [14.019, 10.797, 3.631], [10.644, 3.985, 7.282]], "Si": [[12.355, 0.841, 7.639], [1.215, 1.441, 9.65], [11.194, 2.08, 6.084], [5.635, 6.63, 5.412], [4.653, 1.896, 9.395], [11.133, 13.024, 4.798], [3.234, 0.734, 3.62], [2.273, 12.319, 1.349], [10.562, 3.162, 9.44], [4.431, 4.299, 4.056], [4.051, 6.172, 0.114], [1.93, 11.582, 3.599], [11.137, 3.454, 13.023], [12.702, 6.22, 0.194], [7.801, 1.84, 11.327]], "Te": [[4.412, 6.499, 11.823], [9.293, 1.7, 13.37], [8.638, 8.915, 0.74], [0.34, 11.594, 14.095], [4.345, 11.365, 0.263], [9.32, 0.547, 5.327], [12.639, 12.704, 6.845], [9.714, 11.998, 12.129], [12.014, 7.222, 3.808], [1.455, 10.365, 7.649], [5.627, 12.125, 10.544], [12.946, 2.45, 0.26], [11.877, 9.015, 6.955], [1.896, 3.723, 10.524], [2.332, 0.62, 1.246], [3.509, 9.07, 11.347], [5.345, 2.186, 11.868], [7.645, 7.883, 4.524], [2.521, 7.881, 1.17], [14.153, 0.221, 11.405], [2.407, 2.907, 4.636], [8.336, 4.041, 10.197], [13.598, 5.486, 2.463], [12.438, 13.613, 2.699], [0.566, 6.026, 6.969], [8.377, 10.161, 8.595], [6.819, 11.835, 5.81], [5.068, 7.872, 7.552], [10.117, 10.757, 4.301], [8.112, 13.184, 1.566], [6.538, 1.245, 7.879]]}}, "structure_relaxed_by_dft": {"cubic_cell_side_angstrom": 14.218, "positions_angstrom": {"Sb": [[11.101, 1.881, 2.313], [14.158, 8.396, 5.442], [7.512, 10.611, 12.856], [7.576, 8.366, 11.003], [5.6, 3.487, 2.236], [1.996, 8.083, 9.026], [4.242, 10.794, 6.493], [10.586, 10.554, 9.804], [10.24, 11.442, 1.603], [6.176, 11.743, 2.932], [7.733, 13.845, 9.666], [3.648, 13.484, 12.29], [0.857, 8.205, 13.199], [6.323, 8.548, 1.956], [12.41, 7.05, 9.038], [1.431, 11.731, 11.534]], "Se": [[3.694, 6.454, 4.13], [12.818, 8.436, 0.287], [5.279, 1.027, 3.109], [0.22, 5.631, 12.96], [12.071, 3.996, 10.891], [2.386, 13.42, 5.004], [0.023, 1.997, 7.791], [6.341, 6.311, 0.482], [2.992, 0.069, 9.168], [13.942, 8.697, 10.292], [10.689, 5.418, 14.084], [3.466, 4.015, 0.781], [3.361, 3.725, 8.726], [5.861, 4.613, 6.188], [10.789, 0.929, 9.327], [12.477, 2.995, 4.279], [3.524, 9.981, 4.116], [10.669, 8.279, 10.954], [14.082, 10.805, 3.691], [10.85, 4.12, 7.258]], "Si": [[12.287, 0.873, 7.564], [1.051, 1.189, 9.674], [11.233, 2.21, 5.992], [5.536, 6.776, 5.442], [4.509, 1.844, 9.345], [11.089, 13.119, 4.84], [3.051, 0.915, 3.591], [2.199, 12.401, 1.357], [10.528, 3.213, 9.354], [4.384, 4.29, 4.411], [4.11, 6.137, 0.093], [1.94, 11.62, 3.595], [11.144, 3.47, 12.964], [12.864, 6.163, 0.285], [7.671, 1.869, 11.149]], "Te": [[3.927, 6.22, 11.763], [9.269, 1.736, 13.115], [8.885, 8.952, 0.752], [0.32, 11.466, 14.131], [4.338, 11.782, 0.211], [9.319, 0.712, 5.214], [12.487, 12.698, 6.898], [9.785, 12.073, 12.122], [12.289, 6.772, 4.11], [1.609, 10.543, 7.705], [5.606, 12.161, 10.651], [12.852, 2.145, 0.061], [11.705, 8.805, 6.902], [1.793, 3.384, 10.726], [1.804, 0.676, 1.405], [4.707, 8.857, 11.524], [5.271, 2.311, 11.76], [7.617, 7.495, 4.214], [2.786, 8.014, 1.128], [13.852, 13.854, 11.017], [2.334, 2.928, 4.909], [8.223, 3.983, 9.926], [13.962, 5.41, 2.393], [12.403, 13.632, 2.718], [0.677, 6.193, 7.396], [8.023, 9.998, 8.73], [7.244, 11.765, 5.391], [5.029, 8.207, 7.453], [10.16, 10.791, 4.385], [8.108, 13.252, 1.534], [6.243, 1.062, 7.711]]}}, "run_times": ["a learned potential's quench at 0.5 K/ps in LAMMPS, 4 melts to a run, 4 runs (399 to 401 atoms): 6,003 to 6,161 s each on 4 vCPUs (AMD EPYC).", "a learned potential's quench of 6 small cells in LAMMPS (83 atoms): 217 s on 4 vCPUs (AMD EPYC).", "r²SCAN-D3 relaxation, 6 runs (77 to 83 atoms): 130 to 1,103 s each on 16 vCPUs (AMD EPYC, Intel Xeon).", "r²SCAN-D3 single point, 6 runs (77 to 83 atoms): 27 to 41 s each on 16 vCPUs (AMD EPYC, Intel Xeon).", "HSE06 single point, 6 runs (77 to 83 atoms): 249 to 628 s each on 16 vCPUs (AMD EPYC, Intel Xeon)."]}